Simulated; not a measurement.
{"property": "XPS core-level shifts at a defect", "host": "monoclinic ZrO₂", "formula": "ZrO2", "space_group": "P2_1/c", "defect": "Ge on a site of Zr next to an interstitial O", "symbol": "Ge_Zr–O_i(+2)", "charge": 2, "series": ["Core-level shifts of Ge in monoclinic ZrO₂", "Core-level shifts of the host's atoms around a guest on a site of Zr next to an interstitial O in monoclinic ZrO₂"], "method": "Every value is calculated by DFT, and not measured, in the plane-wave PAW program VASP 6.6.1. The cell has 144 sites, on a lattice from r²SCAN in our DFT code, with one mean-value k-point, a cutoff of 410 eV, a finer grid for the density than usual and the PAW files Ge_d_GW, O and Zr_sv. The start is the lowest state of this charge in an earlier search of many sites, shapes and spins, in r²SCAN and HSE06. Its relaxation is in the meta-GGA r²SCAN, as a closed shell. That state's bonds, charges and core levels are used to choose at most three atoms, within 5.5 Å of the defect. On that structure, r²SCAN, the screened hybrid HSE06 and the GGA PBEsol give each one's binding energy as the difference of two total energies (ΔSCF), without and with a whole core hole. Its electron leaves the cell, the valence electrons relax, and the atoms and the other core electrons are held. The hole has no spin, and there is no spin–orbit coupling. Such an energy holds a constant of the PAW file, so only its shift is given, from a reference in the same supercell. Our own code aligns each cell with the perfect one by its far atoms' core levels, and takes out the potential of a charged defect's images, as Kumagai and Oba's point charges (Phys. Rev. B 89, 195205) in the crystal's calculated static permittivity. Bader charges are from critic2, with the smooth valence density summed in the whole density's basins, so they can differ from all-electron ones. The warm-ups start from neutral atoms' density, which in a charged cell draws a harmless warning from VASP's mixer (BRMIX).", "definitions": "A positive shift is to a higher binding energy. It's that between two peaks of one sample, with one Fermi level, in the limit of few defects. A defect that moves the Fermi level also moves all the peaks together, which isn't counted. A charged defect's own potential is counted, with no screening by free carriers or by a nearby defect of the other sign. The initial-state part is from the Kohn–Sham core level in the ground state, and the screening part is the rest, which is negative where the electrons screen the hole better than at the reference. The final state is the one that an SCF with a closed shell reached, and there are no satellites, widths or intensities. Few atoms lie beside a dilute defect, so a shift doesn't show that its peak could be seen. A small v is a vacancy.", "lab_check": "This method missed its lab check, whose mark was a mean miss of 25%. On 36 shifts of a host's atom with one or two known bonds changed, r²SCAN's mean miss was 0.63 eV, or 56% of the measured shifts' mean size (59% in HSE06 and 52% in PBEsol). Of the 34 that were measured at 0.3 eV or more, it gave 33 the right sign and 1 almost no shift, but it gave the smaller shift of Si–H in silicon the wrong sign. All are lines of O, C, Si, Ge or As, so no metal's line was checked, and none was measured at a lone defect in a bulk crystal. They are of the same bond at a surface, at an interface or in a film, where its strain, screening and charge differ. Our shift was too large in 13 of the 14 where our defect was charged (mostly O–H), and too small in 15 of the 22 where it was neutral. On 6 shifts between two forms of a guest, mostly in heavily doped or implanted samples, r²SCAN's mean miss was 2.55 eV (89%), with every sign right. Most of that miss is from two shifts in SiO₂ between forms of opposite charge, which it made about 2.5 times too large.", "known_error": "In our tests in r²SCAN, a cell about twice as large moved 35 shifts at 16 charged defects by a mean 0.02 eV (1.5% of their mean size) and at most 0.08, and 12 shifts at 6 neutral ones by a mean 0.04 eV (6%) and at most 0.15, at a deep defect in silicon. A cutoff of 600 eV with harder PAW files for the light elements moved 20 shifts by a mean 0.01 eV (0.7%). Like atoms' core levels in the perfect cells differ by up to 0.04 eV, and mostly by under 0.01, so a shift of under 0.1 eV means little. Searching 61 defects again, with three times the random moves, found a lower state at 7 of their 183 stable charges (4%).", "lines": [{"line": "Ge 2p", "atom": "Ge3", "which": "the defect's own Ge", "neighbours_in_r²SCAN": "5 O at 1.81 to 2.00 Å", "Bader_charge_in_r²SCAN_e": 2.46, "against": "the line of Ge_Zr(0) in the same crystal", "shift_eV": {"r²SCAN": 0.76, "HSE06": 0.8, "PBEsol": 0.73}, "agreement_between_methods": "The three methods agree on the sign. They span 0.07 eV, or 9% of their mean size.", "parts_in_r²SCAN_eV": {"initial_state": 0.74, "screening": 0.02}, "alignment_and_images_included_in_r²SCAN_eV": 0.36, "reference_sites_in_r²SCAN": [{"neighbours": "6 O at 1.86 to 2.18 Å", "Bader_charge_e": 2.47}]}, {"line": "O 1s", "atom": "O1", "which": "part of the defect itself, on no site of O's own or sharing one", "neighbours_in_r²SCAN": "1 O at 1.49 Å and 3 Zr at 2.31 to 2.74 Å", "Bader_charge_in_r²SCAN_e": -0.69, "against": "the mean line of O's sites in the perfect crystal", "shift_eV": {"r²SCAN": 2.35, "HSE06": 2.5, "PBEsol": 2.23}, "agreement_between_methods": "The three methods agree on the sign. They span 0.27 eV, or 11% of their mean size.", "parts_in_r²SCAN_eV": {"initial_state": 2.34, "screening": 0.01}, "alignment_and_images_included_in_r²SCAN_eV": 0.26, "reference_sites_in_r²SCAN": [{"share": 0.5, "neighbours": "4 Zr at 2.15 to 2.27 Å", "Bader_charge_e": -1.36, "shift_from_the_mean_eV": 0.22}, {"share": 0.5, "neighbours": "3 Zr at 2.05 to 2.16 Å", "Bader_charge_e": -1.3, "shift_from_the_mean_eV": -0.22}]}, {"line": "Zr 3d", "atom": "Zr12", "which": "the Zr whose bonds the defect changes most, or one of several such, which is on or near a site of its own, 2.3 Å from the nearest part of the defect", "neighbours_in_r²SCAN": "8 O at 2.06 to 2.34 Å", "Bader_charge_in_r²SCAN_e": 2.68, "against": "the line of Zr in the perfect crystal", "shift_eV": {"r²SCAN": 0.53, "HSE06": 0.57, "PBEsol": 0.5}, "agreement_between_methods": "The three methods agree on the sign. They span 0.07 eV, or 13% of their mean size.", "parts_in_r²SCAN_eV": {"initial_state": 0.6, "screening": -0.07}, "alignment_and_images_included_in_r²SCAN_eV": 0.25, "reference_sites_in_r²SCAN": [{"neighbours": "7 O at 2.05 to 2.27 Å", "Bader_charge_e": 2.67}]}], "structure_in_r²SCAN": {"shape": "One O lies between the sites, with 1 O at 1.49 Å and 3 Zr at 2.31 to 2.74 Å. One O lies between the sites, with 1 O at 1.48 Å and 3 Zr at 2.21 to 2.41 Å. One Ge lies 0.37 Å from a 7-fold site of Zr, with 5 O at 1.81 to 2.00 Å. A 3-fold site of O is empty, 1.45 Å from the O, 1.50 Å from the O and 2.24 Å from the Ge. The empty site of O is of kind 2 of 2, which has 3 Zr at 2.05 to 2.16 Å in the perfect crystal.", "largest_force_eV_per_Å": 0.03, "triplet_above_the_closed_shell_at_this_structure_and_k_point_eV": 3.34, "nearest_and_most_shifted_atoms": {"columns": "atom, x, y and z (Å from the defect's middle), Bader charge (e), and initial-state shift (eV; Ge 2p, O 1s and Zr 3d) from its own site in the perfect crystal, or for one of the defect's own atoms from its reference", "rows": ["O1 -0.636 -1.077 0.586 -0.69 +2.34", "O2 0.076 0.173 -1.777 -0.69 +2.78", "Ge3 0.709 0.949 1.504 +2.46 +0.74", "O4 0.163 -0.831 -2.861 -0.73 +3.22", "O5 -0.348 -0.674 1.994 -0.75 +3.02", "O6 1.288 1.918 2.913 -1.33 +0.98", "O7 -0.919 1.630 1.121 -1.29 +0.98", "O8 1.866 -0.286 0.681 -1.32 +0.99", "O9 1.639 2.195 0.374 -1.35 +0.66", "Zr10 -1.893 1.010 -0.674 +2.68 +0.79", "Zr11 1.008 -1.647 -0.938 +2.66 +0.59", "Zr12 -2.287 -1.974 1.928 +2.68 +0.60", "Zr13 1.497 0.707 -3.635 +2.68 +0.49", "O14 -0.711 -2.691 -1.351 -1.28 +0.39", "O15 -3.087 -0.471 0.610 -1.34 +0.17", "O16 -0.701 2.569 -1.332 -1.28 +0.22"]}, "references": {"Ge_Zr(0)": "One Ge lies on a 7-fold site of Zr, with 6 O at 1.86 to 2.18 Å."}, "primitive_cell_Å": ["5.1534 0.0000 -0.0098", "0.0000 5.2249 0.0000", "-0.8617 0.0000 5.2606"], "supercell_matrix": [[-1, -2, -1], [1, -2, 1], [-2, 1, 1]], "nearest_image_Å": 12.5}, "run_times": ["r²SCAN relaxation in VASP, with core levels and a triplet's single point, 2 runs (144 to 145 atoms): 1,309 to 1,751 s each on 16 vCPUs (AMD EPYC).", "r²SCAN relaxation of the perfect cell in VASP, with core levels (144 atoms): 244 s on 16 vCPUs (Intel Xeon).", "r²SCAN single point in VASP, and its Bader charges in critic2, 3 runs (144 to 145 atoms): 326 to 491 s each on 16 vCPUs (AMD EPYC, Intel Xeon).", "r²SCAN single points without a core hole and with each, in VASP, from a semilocal warm-up, 4 runs (144 to 145 atoms): 432 to 980 s each on 16 vCPUs (AMD EPYC, Intel Xeon).", "HSE06 single point without a core hole, in VASP, from a semilocal warm-up, 3 runs (144 to 145 atoms): 681 to 1,453 s each on 16 vCPUs (AMD EPYC, Intel Xeon).", "HSE06 single point with a core hole, in VASP, from a semilocal warm-up, 7 runs (144 to 145 atoms): 877 to 1,462 s each on 16 vCPUs (AMD EPYC, Intel Xeon).", "PBEsol single points without a core hole and with each, in VASP, from a semilocal warm-up, 4 runs (144 to 145 atoms): 310 to 536 s each on 16 vCPUs (AMD EPYC).", "PBEsol single point without a core hole, in VASP, from a semilocal warm-up (144 atoms): 203 s on 16 vCPUs (AMD EPYC)."]}